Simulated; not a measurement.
{"material": "amorphous SiO₂/largely crystalline HfO₂ with an oxide layer of 75% Sc and 25% Gd", "family": "dipole layers between amorphous silica and largely crystalline hafnia", "design": {"dopant": "Sc", "codopant": "Gd", "share": 25}, "added_cations_1e14_per_cm2": {"Gd": 1.81, "Sc": 5.44}, "method": "Learned potentials made this structure. NEP89 quenched the two films, and PET-MAD relaxed them, and then, with every mass set to 25 u, melted the middle of the stack at 5000 K, held it at 3200 K for 4.5 ps, cooled it to 1400 K in 9 ps and then to 100 K, and relaxed it. r²SCAN in VASP at 420 eV (PAW, Γ point, dipole correction) then relaxed it for up to 12 steps, towards 0.12 eV/Å. Atoms tagged 0 stayed where the potentials put them, and those tagged 2 moved as one body. A threshold shift is the vacuum step of a blank, which is the same stack with a layer of HfO₂, less this stack's. The learned potential is poor for open 4f shells, so it melted Y in place of Gd, and only the DFT relaxation tells the two apart. There Gd is trivalent, with its 4f electrons held in the core, so their levels are left out of the gap. Our DFT code has no PAW file of Eu, Gd or Yb with 4f in the core, so VASP calculated these cells. The undoped ones are our DFT code's.", "check_against_measurements": "This method missed its check: for six elements, differences between mean shifts were 0.32 V off, where 0.25 was allowed and predicting no change gives 0.44. That supports a large change's direction, and not its size. The other quantities are unchecked. Measured with Gd alone, in other stacks: about −0.35 V from a cap of unknown dose, though +0.11 V without the gate's silicon overlayer (Caraveo-Frescas et al., Applied Physics Letters, 2012). Measured with Sc alone, in other stacks: −0.05 V for a whole film of its oxide, with fixed charge taken out (Adachi et al., ECS Transactions 11(4), 157, 2007).", "limits": "There is no silicon channel, gate metal or fixed charge, and the layer was put at the interface by hand. The potentials have no explicit long-range electrostatics. PET-MAD's energies favour large dipoles more than r²SCAN's do, so it probably exaggerates differences between layers. The slab's free faces can set its gap. The melt's height is fixed by an assumed volume for each oxide, which the added thickness mostly repeats.", "note": "This is one small glass. Its step scatters from glass to glass by 0.6 to 1.2 V, depending on the layer, so only the mean of many is a prediction. A state's shares are of its weight inside VASP's PAW spheres, and another division would give other shares.", "zero_of_the_shifts": "The blank only adds HfO₂ to HfO₂, which should shift nothing, yet its vacuum step lies 0.26 ± 0.05 V from that of the stack with no layer, for an unknown cause. So the zero of these shifts is unsure by about that much, and those from the blank were mostly more negative than the measured ones.", "threshold_shift_of_all_cells_V": {"mean": -0.302, "standard_error": 0.073, "cells": 128, "mean_from_the_stack_with_no_layer": -0.037}, "r2SCAN": {"vacuum_step_hafnia_less_silica_eV": -1.5, "slab_gap_eV": 4.365, "highest_filled_state_shares": {"O": 0.94, "Si": 0.0, "Hf": 0.04, "Sc": 0.02, "Gd": 0.0}, "lowest_empty_state_shares": {"O": 0.21, "Si": 0.0, "Hf": 0.63, "Sc": 0.09, "Gd": 0.07}, "threshold_shift_V": -0.358, "largest_force_left_eV_per_angstrom": 0.218, "dopants": {"Gd": {"effective_coordination_number": 5.03, "oxygen_bond_angstrom": 2.303, "share_of_its_oxygens_on_Si": 0.1, "share_of_its_oxygens_on_Hf": 0.9}, "Sc": {"effective_coordination_number": 4.99, "oxygen_bond_angstrom": 2.082, "share_of_its_oxygens_on_Si": 0.39, "share_of_its_oxygens_on_Hf": 0.71}}, "Si_O_Si_bridges": 42, "oxygens_on_one_Si": 12, "O_O_bonds": 0}, "structure_from_the_learned_potentials": {"cell_angstrom": [10.5, 10.5, 29.0], "elements": "O O Si O Si O O O O O Si Si O O O O O O O Si O O Si O O O O O Si O O O O Si O Si O Si O O Si O O O Si O O O Si O Si Si Si Si Si O O O O O O O O O Si Si Si Si O Si O Si Hf O O O Hf Hf O O O O O O Hf Hf O O O O O O O O O O O O O O O Hf Hf O O Hf Hf O O Hf Hf O O O Hf O O Hf Hf Hf O Hf O O O O O Hf O O Hf Hf O Hf O O O O Hf Hf O O Hf Hf Sc O O O Gd O O O O Sc O O Sc O Sc Sc Gd O O Sc", "tags": "00010011011110000011101100110101000001010110010010111111110011111000000011221221212122212111122122222211211112222122112211212112221121111212111211111111111111111111", "positions_angstrom": [[3.497, 2.172, 6.311], [4.709, 10.22, 8.638], [0.591, 2.062, 8.672], [7.395, 2.551, 9.417], [2.102, 1.363, 6.321], [1.678, 7.81, 5.213], [0.491, 2.03, 10.305], [4.656, 4.94, 12.652], [9.574, 1.588, 8.329], [8.715, 0.641, 10.589], [6.822, 4.002, 9.783], [8.48, 5.882, 11.76], [5.342, 3.989, 10.435], [1.025, 2.388, 5.655], [9.637, 4.157, 6.404], [4.038, 8.484, 5.865], [7.383, 0.137, 8.28], [5.687, 0.768, 6.471], [3.849, 9.105, 15.053], [4.635, 5.246, 11.125], [0.368, 5.948, 10.014], [10.448, 8.305, 8.946], [4.392, 1.038, 9.569], [7.758, 4.686, 10.912], [1.365, 6.654, 7.593], [8.922, 6.267, 8.024], [0.849, 7.985, 12.581], [2.426, 7.928, 9.871], [2.509, 8.99, 5.971], [0.205, 0.121, 12.154], [2.26, 10.498, 5.446], [2.853, 1.175, 10.121], [4.19, 7.248, 8.241], [8.236, 1.189, 9.148], [9.948, 6.637, 5.678], [6.011, 10.142, 7.612], [7.526, 5.428, 5.984], [3.778, 7.021, 9.754], [5.747, 3.474, 6.385], [2.724, 9.92, 12.177], [4.978, 2.168, 6.925], [2.829, 4.842, 17.821], [8.704, 7.042, 10.629], [4.911, 2.234, 8.568], [9.001, 5.64, 6.532], [7.796, 6.519, 13.031], [5.216, 6.1, 6.345], [1.629, 1.094, 7.869], [9.691, 3.67, 13.398], [0.963, 3.523, 8.032], [5.012, 8.078, 15.408], [9.711, 6.854, 9.358], [3.283, 0.865, 11.694], [2.14, 3.283, 13.387], [1.238, 9.538, 12.758], [3.17, 5.579, 10.365], [5.121, 6.803, 10.677], [9.43, 2.436, 12.391], [6.573, 4.87, 8.438], [2.074, 9.091, 7.523], [9.518, 8.187, 15.071], [4.883, 0.877, 11.173], [2.47, 6.39, 13.795], [8.42, 0.407, 15.267], [9.975, 1.314, 11.365], [6.244, 4.941, 6.831], [4.938, 7.596, 6.873], [1.471, 7.997, 8.519], [6.199, 8.6, 7.145], [1.042, 6.544, 5.994], [1.518, 5.007, 5.71], [0.704, 3.779, 6.43], [9.967, 4.267, 19.506], [0.695, 7.987, 19.384], [6.315, 6.452, 21.972], [9.815, 3.929, 21.782], [9.722, 9.305, 19.67], [8.064, 5.336, 22.264], [8.06, 9.216, 23.718], [8.018, 10.442, 20.196], [6.314, 3.927, 21.78], [9.29, 2.38, 19.361], [2.814, 6.451, 21.974], [7.209, 2.562, 17.13], [4.564, 5.337, 22.264], [1.063, 0.089, 22.25], [8.067, 6.777, 23.784], [1.355, 8.337, 16.574], [9.813, 1.208, 21.964], [4.368, 6.822, 16.301], [8.084, 4.986, 19.978], [0.344, 3.441, 17.757], [4.406, 5.258, 20.1], [4.562, 9.216, 23.722], [4.564, 6.776, 23.787], [1.242, 4.952, 20.107], [6.311, 9.18, 21.768], [4.562, 3.963, 23.733], [9.814, 6.454, 21.962], [4.562, 1.521, 23.779], [9.814, 9.182, 21.766], [6.315, 7.926, 23.355], [6.395, 9.306, 19.63], [4.742, 2.674, 19.414], [2.814, 9.177, 21.768], [1.282, 6.744, 17.874], [0.42, 1.457, 18.395], [6.376, 8.838, 15.864], [2.75, 10.044, 18.057], [1.063, 5.337, 22.263], [9.814, 7.924, 23.349], [1.065, 3.963, 23.735], [1.063, 1.52, 23.781], [4.492, 10.078, 20.122], [2.814, 7.926, 23.355], [2.813, 1.203, 21.963], [3.052, 7.338, 18.76], [7.253, 4.208, 16.015], [9.814, 2.67, 23.362], [6.313, 2.669, 23.36], [2.794, 1.869, 12.877], [2.632, 10.262, 16.112], [8.062, 3.962, 23.736], [5.555, 4.26, 15.243], [2.812, 3.927, 21.779], [7.789, 6.197, 16.336], [0.626, 3.273, 14.167], [4.562, 0.087, 22.248], [1.059, 6.775, 23.784], [6.313, 1.204, 21.966], [9.982, 10.014, 15.807], [3.012, 3.795, 19.67], [8.063, 1.52, 23.783], [4.566, 6.104, 18.256], [0.876, 0.061, 20.072], [9.745, 10.225, 17.855], [9.815, 5.941, 18.288], [1.062, 9.215, 23.721], [4.192, 5.532, 14.428], [8.063, 0.09, 22.249], [6.142, 0.235, 18.275], [6.344, 4.9, 18.031], [7.795, 6.371, 18.396], [2.814, 2.669, 23.358], [1.383, 6.015, 11.693], [5.52, 7.158, 14.174], [0.942, 5.798, 16.044], [5.93, 7.525, 18.676], [6.476, 0.648, 16.207], [4.18, 1.007, 16.449], [2.272, 2.066, 18.954], [9.833, 5.088, 12.479], [1.906, 4.185, 12.123], [1.031, 7.421, 14.73], [8.584, 3.84, 14.537], [1.2, 9.766, 14.411], [2.516, 9.013, 19.718], [2.954, 3.777, 14.715], [1.503, 3.969, 16.228], [4.149, 0.962, 18.532], [6.869, 3.008, 19.328], [8.185, 8.036, 19.423], [0.96, 1.016, 16.411], [7.678, 7.442, 14.73]]}, "structure_after_r2SCAN": {"cell_angstrom": [10.5, 10.5, 29.0], "elements": "O O Si O Si O O O O O Si Si O O O O O O O Si O O Si O O O O O Si O O O O Si O Si O Si O O Si O O O Si O O O Si O Si Si Si Si Si O O O O O O O O O Si Si Si Si O Si O Si Hf O O O Hf Hf O O O O O O Hf Hf O O O O O O O O O O O O O O O Hf Hf O O Hf Hf O O Hf Hf O O O Hf O O Hf Hf Hf O Hf O O O O O Hf O O Hf Hf O Hf O O O O Hf Hf O O Hf Hf Sc O O O Gd O O O O Sc O O Sc O Sc Sc Gd O O Sc", "tags": "00010011011110000011101100110101000001010110010010111111110011111000000011221221212122212111122122222211211112222122112211212112221121111212111211111111111111111111", "positions_angstrom": [[3.497, 2.172, 6.311], [4.709, 10.22, 8.638], [0.591, 2.062, 8.672], [7.394, 2.543, 9.414], [2.102, 1.363, 6.321], [1.678, 7.81, 5.213], [0.482, 2.026, 10.302], [4.614, 4.912, 12.622], [9.574, 1.588, 8.329], [8.701, 0.621, 10.582], [6.837, 3.997, 9.775], [8.492, 5.866, 11.745], [5.365, 3.979, 10.437], [1.025, 2.388, 5.655], [9.637, 4.157, 6.404], [4.038, 8.484, 5.865], [7.383, 0.137, 8.28], [5.687, 0.768, 6.471], [3.82, 9.106, 14.967], [4.623, 5.23, 11.099], [0.36, 5.929, 9.984], [10.448, 8.305, 8.946], [4.394, 1.038, 9.565], [7.796, 4.671, 10.884], [1.365, 6.654, 7.593], [8.922, 6.267, 8.024], [0.808, 7.956, 12.509], [2.427, 7.921, 9.872], [2.509, 8.99, 5.971], [0.193, 0.112, 12.125], [2.26, 10.498, 5.446], [2.853, 1.193, 10.113], [4.19, 7.248, 8.241], [8.236, 1.189, 9.148], [9.948, 6.637, 5.678], [6.011, 10.142, 7.612], [7.526, 5.428, 5.984], [3.769, 7.009, 9.744], [5.747, 3.474, 6.385], [2.703, 9.879, 12.118], [4.978, 2.168, 6.925], [2.794, 4.815, 17.709], [8.711, 7.044, 10.635], [4.911, 2.234, 8.568], [9.001, 5.64, 6.532], [7.777, 6.456, 13.021], [5.216, 6.1, 6.345], [1.629, 1.094, 7.869], [9.682, 3.653, 13.367], [0.963, 3.523, 8.032], [4.966, 8.064, 15.327], [9.708, 6.856, 9.354], [3.28, 0.831, 11.675], [2.146, 3.246, 13.332], [1.214, 9.501, 12.688], [3.173, 5.544, 10.304], [5.093, 6.802, 10.694], [9.396, 2.423, 12.366], [6.573, 4.87, 8.438], [2.074, 9.091, 7.523], [9.487, 8.194, 15.011], [4.882, 0.846, 11.168], [2.421, 6.33, 13.71], [8.373, 0.394, 15.135], [9.959, 1.305, 11.348], [6.244, 4.941, 6.831], [4.938, 7.596, 6.873], [1.471, 7.997, 8.519], [6.199, 8.6, 7.145], [1.042, 6.544, 5.994], [1.518, 5.007, 5.71], [0.704, 3.779, 6.43], [9.915, 4.232, 19.389], [0.626, 7.976, 19.236], [6.255, 6.407, 21.825], [9.755, 3.884, 21.636], [9.666, 9.297, 19.53], [8.004, 5.292, 22.118], [8.0, 9.171, 23.571], [7.952, 10.417, 20.061], [6.254, 3.882, 21.634], [9.272, 2.336, 19.244], [2.754, 6.406, 21.827], [7.161, 2.551, 17.006], [4.504, 5.292, 22.117], [1.003, 0.044, 22.103], [8.007, 6.732, 23.638], [1.358, 8.286, 16.479], [9.753, 1.163, 21.817], [4.317, 6.807, 16.215], [8.032, 4.954, 19.865], [0.283, 3.42, 17.647], [4.351, 5.223, 19.979], [4.502, 9.172, 23.575], [4.504, 6.731, 23.641], [1.181, 4.93, 19.971], [6.251, 9.135, 21.622], [4.502, 3.918, 23.587], [9.754, 6.409, 21.816], [4.502, 1.476, 23.632], [9.754, 9.138, 21.62], [6.255, 7.881, 23.208], [6.337, 9.296, 19.478], [4.662, 2.653, 19.307], [2.754, 9.132, 21.621], [1.231, 6.708, 17.779], [0.376, 1.435, 18.271], [6.327, 8.817, 15.811], [2.666, 10.047, 17.938], [1.003, 5.292, 22.116], [9.754, 7.88, 23.203], [1.005, 3.918, 23.588], [1.003, 1.475, 23.634], [4.445, 10.068, 19.99], [2.754, 7.881, 23.208], [2.753, 1.159, 21.816], [2.998, 7.296, 18.65], [7.212, 4.217, 15.932], [9.754, 2.625, 23.216], [6.253, 2.625, 23.214], [2.804, 1.812, 12.881], [2.564, 10.233, 16.001], [8.002, 3.918, 23.59], [5.526, 4.245, 15.15], [2.752, 3.882, 21.632], [7.738, 6.196, 16.257], [0.626, 3.247, 14.107], [4.502, 0.043, 22.102], [0.999, 6.731, 23.638], [6.253, 1.159, 21.82], [9.927, 10.028, 15.694], [2.955, 3.776, 19.544], [8.003, 1.476, 23.636], [4.526, 6.078, 18.159], [0.811, 0.041, 19.942], [9.71, 10.219, 17.726], [9.752, 5.904, 18.19], [1.002, 9.171, 23.574], [4.16, 5.524, 14.378], [8.003, 0.046, 22.102], [6.07, 0.214, 18.118], [6.297, 4.877, 17.914], [7.749, 6.344, 18.298], [2.754, 2.625, 23.212], [1.389, 5.959, 11.666], [5.472, 7.148, 14.092], [0.869, 5.76, 15.965], [5.863, 7.482, 18.616], [6.372, 0.677, 16.02], [4.06, 1.024, 16.319], [2.203, 2.064, 18.833], [9.847, 5.074, 12.468], [1.917, 4.104, 12.039], [0.972, 7.377, 14.664], [8.583, 3.827, 14.512], [1.166, 9.733, 14.337], [2.462, 8.984, 19.582], [2.949, 3.769, 14.651], [1.468, 3.926, 16.141], [4.079, 0.958, 18.401], [6.814, 2.942, 19.228], [8.135, 8.07, 19.18], [0.908, 1.013, 16.283], [7.636, 7.477, 14.669]]}, "run_times": ["melt and quench of 2 cells with the learned potential PET-MAD, 64 runs (164 atoms): 2,049 to 6,253 s each on 4 vCPUs (AMD EPYC, Intel Xeon).", "r²SCAN relaxation in VASP, 128 runs (164 atoms): 1,185 to 4,456 s each on 16 vCPUs (AMD EPYC, Intel Xeon).", "HSE06 single point in VASP, 4 runs (164 atoms): 1,251 to 1,996 s each on 16 vCPUs (AMD EPYC, Intel Xeon)."]}